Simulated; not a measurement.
{"title": "Selective deposition: the packing of a layer of Hacac [acetylacetone (enol)] on amorphous SiO₂ with 4.1 OH per nm²", "series": [{"series": "Selective deposition: a layer of Hacac [acetylacetone (enol)] on each surface", "what_changes": "the surface"}, {"series": "Selective deposition: a layer of each inhibitor on amorphous SiO₂ with 4.1 OH per nm²", "what_changes": "the inhibitor"}], "layer": "a layer of C₅H₇O₂ and H from Hacac, held by O–Si bonds, in which each molecule has opened one of the face's own bonds", "equation": "Hacac → C₅H₇O₂* + H*", "notation": "A star marks what is bound to the surface. The bonds to the face that are named or listed are only those of each molecule's largest fragment.", "method": {"slab": "The slab was cut from a glass that the learned potential PET-MAD-S 1.6 quenched from the melt, and that r²SCAN+rVV10 relaxed to zero stress. Its lower part is held, and the cut bonds there are capped with H or OH. That potential chose which silanols to condense, and annealed the top, and r²SCAN+rVV10 then chose among several forms. For this record DFT relaxed all but the 34 held atoms of the slab's 101 (Si₂₉H₁₂O₆₀), in a periodic cell of 12.05 by 12.04 Å at 91° (1.45 nm²) that is 30 Å high.", "dft": "Plane-wave PAW DFT, with a cutoff of 540 eV (around which the plane waves fade out), the Γ point alone, Gaussian smearing of 0.01 eV and a dipole correction. Each gas is one molecule in a box, at the same cutoff. Structures were converged on r²SCAN+rVV10's own forces, nearly always to 0.04 eV/Å, and to 0.1 unless a doubt says otherwise, by our optimiser, in which a learned potential only chooses the next point. Each energy is then a single point with a search for lower electronic states, magnetic ones included. The values in HSE06-D3(BJ), optB88-vdW, rev-vdW-DF2 and ωB97M-V are such single points on r²SCAN+rVV10's structures, and not those methods' own minima or saddles.", "form": "Its form is the product of a first reaction on the clean face: scission of its O–H bond. Our rule on r²SCAN+rVV10's rates picked it as the likeliest to last, of the forms that were calculated. Each molecule adds across a bond of the face's, which opens. The first takes the best of those, which may be a strained one.", "search": "Molecules were added one at a time, from 189 starts in all, which the potential PET-MAD (PET-MAD-S 1.6, learned from r²SCAN without spin), with D3(BJ) added, relaxed and ranked. In that search each took the lowest site that was left, and the earlier ones kept theirs, though DFT may have preferred other sites at each coverage. The best were also annealed from 450 K with a second learned potential. At each listed coverage DFT took a few steps from the best few of each search, and relaxed the lowest. A lower packing may exist."}, "known_errors": ["This method's transition states missed our check against measurements: r²SCAN+rVV10 put 18 of 19, mostly of small molecules on silicon and metals, lower against the gas than experiments do, and was off by 0.38 eV on average (76% of their mean size, or 3.7 decades in a rate at 250 °C), and rev-vdW-DF2 by 0.30 eV (59%). A second check judged r²SCAN+rVV10's mean errors by pass marks that we fixed beforehand. Its measurements are mostly of small molecules, and its desorptions mostly of weakly bound ones, near 200 K. The 55 free-energy barriers to desorption from metals were 22% off, mostly too high, which passes, but is no better than guessing one value for all (rev-vdW-DF2 was 30% off, mostly too low, and misses). Without Au and Ag r²SCAN+rVV10's error is 32%, which would miss. The 31 on bare oxides and graphite were 18% off, which passes (rev-vdW-DF2 was 29% off, and misses). The 20 prefactors of desorption were 1.5 decades off, mostly too high, which only just passes, but is no better than guessing one value for all. The 16 free-energy barriers to a first reaction on metals were 26% off, mostly too low, which misses (rev-vdW-DF2 was 26% off, mostly too low, and misses). The 14 free-energy barriers to a layer's decomposition on metals were 51% off, mostly too high, which misses, and is no better than guessing one value for all (rev-vdW-DF2 was 50% off, and misses). The worst was four times too high, in a perfect layer that left its fragments no free site, and 3 more layers gave no value. The 10 chances that a precursor reacts at a collision were 4.2 decades off, too high in 8, which misses, and is no better than guessing one value for all (rev-vdW-DF2 was 4.0 decades off, too high in 8, and misses). About half of those references are our estimates from the dose that saturates a face, whereas the calculation is for its best site. The 12 chances that H₂ or CH₄ reacts at a collision with a metal were 1.6 decades off, too high in 12, which passes (rev-vdW-DF2 was 1.0 decades off, too high in 10, and passes). The 43 full layers' densities were 27% off, which misses. On metals the outcome was right for 42 of 43 molecules that react on heating, and 18 of 27 that leave whole, which misses. Another 5 of its slowest cases hadn't ended. No rate was checked for a precursor of Mo, Ru or Hf, on a native oxide, or for any precursor on a layer.", "Of 30 random early layers that were searched again, twice as hard and from another seed, 28 (nine on conductors) were compared in r²SCAN+rVV10, as the other two had since been given another form. The full layer's count changed in 10 (36%), by one molecule in seven and by two in three, so its density is rough. At the same coverage the mean energy of adding moved by 0.05 eV on average (4% of its mean size), either way. The first molecule's moved by over 0.1 eV in five, and by 0.69 eV (32%) at most.", "This is one patch of 1.5 nm² of one glass, whose sites differ from each other and from other patches'. It has strained small rings, and hollows about 5 Å deep.", "Every molecule takes one form, that of the first on the clean face, and counts only if it lies about as close to the face as that. Later reactions, such as further bonds to the face or cross-links, are left out, as are the barriers to adding each molecule. The cell holds a whole number of molecules, so the density comes in steps of 0.69 per nm². A real layer has disorder and gaps that so small a cell can't show.", "Energies are electronic ones, extrapolated to no smearing, with no zero-point, thermal or entropy terms and no spin–orbit coupling. They hold for this slab and coverage, and the slab's size wasn't varied for this case.", "These are calculated steps on ideal slabs, and no forecast of whether or where a film grows, even where the methods agree. A rule that we built on such steps called 22 of 50 published cases of selective deposition rightly (44%), where always saying “no selectivity” gets 25.", "The SiO₂ slab isn't in its lowest form. The values here count from the slab as it was prepared, unless they say otherwise."], "doubts": ["Some of these results are doubtful; see the notes after them."], "coverages": {"about": "An energy of adding is the equation's, for each molecule that was added since the row before, and is negative where that is favourable. Heights are those of each molecule's top atom above the clean face's four highest heavy atoms. The hidden share and the widest opening (a circle's diameter) are of the molecules' van der Waals spheres, seen from straight above. The spacing is the mean distance to the nearest molecule's foot. Charges are Bader's, for each molecule's largest fragment. All but the energies are r²SCAN+rVV10's.", "in_order": [{"molecules": 0, "per_nm2": 0.0, "protons_on_the_face": {"O–H": 6}, "dipole_e_Å": -0.49, "levels_from_the_vacuum_eV": {"highest_filled": -8.16, "lowest_empty": -1.93}}, {"molecules": 1, "per_nm2": 0.7, "is": "the full layer", "energy_of_adding_eV": {"r²SCAN+rVV10": -1.19, "rev-vdW-DF2": -1.0, "optB88-vdW": -1.19, "HSE06-D3(BJ)": -1.16, "ωB97M-V": -1.25}, "bonds_to_the_face": {"O–Si": {"for_each_molecule": 2.0, "mean_Å": 1.82}}, "hydrogen_bonds": {"the face's O–H to its O": {"for_each_molecule": 1.0, "mean_Å": 1.97}}, "heights_Å": [4.3], "spacing_Å": 12.0, "hidden_share": 0.24, "widest_opening_Å": 8.0, "charge_e": -0.81, "protons_on_the_face": {"O–H": 7}, "dipole_e_Å": 0.35, "levels_from_the_vacuum_eV": {"highest_filled": -6.71, "lowest_empty": -2.77}}, {"molecules": 2, "per_nm2": 1.4, "is": "one more than the full layer", "bonds_to_the_face": {"O–Si": {"for_each_molecule": 1.5, "mean_Å": 1.78}}, "hydrogen_bonds": {"the face's O–H to its O": {"for_each_molecule": 1.0, "mean_Å": 2.02}}, "heights_Å": [2.4, 3.2], "spacing_Å": 5.7, "hidden_share": 0.49, "widest_opening_Å": 5.0, "charge_e": -0.82, "protons_on_the_face": {"O–H": 7}, "dipole_e_Å": 0.52, "levels_from_the_vacuum_eV": {"highest_filled": -6.17, "lowest_empty": -2.39}}]}, "full_layer": {"criterion": "By our own criterion the layer is full once further molecules would each gain over 0.7 eV less than the first, on average. That includes 0.2 eV, as its first molecule lies deeper than in the separate calculation on the clean face. The rest is the least limit that we use.", "per_nm2": 0.7, "count_by_each_method_among_the_listed_coverages": {"r²SCAN+rVV10": 1, "rev-vdW-DF2": 2, "optB88-vdW": 2, "HSE06-D3(BJ)": 1, "ωB97M-V": 1}}, "values": [{"quantity": "the energy of adding the first molecule", "eV": {"r²SCAN+rVV10": -1.19, "rev-vdW-DF2": -1.0, "optB88-vdW": -1.19, "HSE06-D3(BJ)": -1.16, "ωB97M-V": -1.25}, "agreement": "The slab's 5 methods with dispersion agree on the sign, and span 0.25 eV, or 21% of r²SCAN+rVV10's value."}], "structure": {"about": "The full layer as r²SCAN+rVV10 relaxed it, in Å, without the hydrogens on carbon. The vacuum lies along +z.", "cell_in_the_plane": [[12.05, 0.0], [-0.18, 12.04]], "molecules": ["C -2.18 10.67 17.66; C -0.84 10.07 17.43; O -0.32 10.33 16.24; C -0.18 9.32 18.36; C 1.15 8.91 18.11; C 1.99 8.32 19.19; O 1.68 9.03 16.97; H 3.43 6.22 14.01"], "atoms_of_the_face_that_they_are_bonded_to": "Si 0.70 9.22 15.35; O 2.49 6.27 14.17"}, "notes_on_the_results": {"doubts": ["By r²SCAN+rVV10 this form wouldn't be taken up in 100 s at 100 Pa and then stay for a second, between 100 and 300 °C, so the layer may not form.", "The layer that we call full hides 24% of the face, not counting the face's own groups, and has an opening 8.0 Å wide. One more molecule can be added, and only our criterion on its energy stops the layer there."]}, "run_times": ["search for a layer's packing with the learned potential PET-MAD and D3(BJ), 6 runs (116 to 191 atoms): 633 to 1,195 s each on 32 vCPUs (AMD EPYC).", "r²SCAN+rVV10 relaxation, with the learned potential PET-MAD choosing the steps, 2 runs (101 atoms): 21 to 118 s each on 16 vCPUs (AMD EPYC).", "r²SCAN+rVV10 single point, with a search for lower electronic states, 8 runs (101 to 191 atoms): 51 to 139 s each on 16 vCPUs (AMD EPYC, Intel Xeon).", "anneals by molecular dynamics, and relaxations with a learned potential, and not DFT, 6 runs (116 to 191 atoms): 42 to 149 s each on one shared H100.", "r²SCAN+rVV10 start of a relaxation, with the learned potential PET-MAD choosing the steps, 30 runs (116 to 191 atoms): 52 to 152 s each on 16 vCPUs (AMD EPYC, Intel Xeon).", "r²SCAN+rVV10 relaxation of a molecule in the DFT code, with the learned potential PET-MAD choosing the steps (15 atoms): 35 s on 8 vCPUs (AMD EPYC).", "r²SCAN+rVV10 single point of a molecule in the DFT code, with a search for lower electronic states (15 atoms): 32 s on 8 vCPUs (AMD EPYC).", "rev-vdW-DF2 single point, with a search for lower electronic states, 4 runs (101 to 131 atoms): 34 to 60 s each on 16 vCPUs (AMD EPYC).", "optB88-vdW single point, with a search for lower electronic states, 4 runs (101 to 131 atoms): 35 to 57 s each on 16 vCPUs (AMD EPYC, Intel Xeon).", "HSE06-D3(BJ) single point, with a search for lower electronic states, 2 runs (101 to 131 atoms): 18 to 19 s each on one H200.", "ωB97M-V single point, with a search for lower electronic states, 3 runs (101 to 131 atoms): 26 to 32 s each on one H200.", "HSE06-D3(BJ) single point, with a search for lower electronic states, 2 runs (101 to 116 atoms): 16 to 20 s each on one H100.", "ωB97M-V single point, with a search for lower electronic states (116 atoms): 34 s on one H100.", "rev-vdW-DF2 single point of a molecule in the DFT code, with a search for lower electronic states (15 atoms): 20 s on 8 vCPUs (AMD EPYC).", "optB88-vdW single point of a molecule in the DFT code, with a search for lower electronic states (15 atoms): 18 s on 8 vCPUs (AMD EPYC).", "HSE06-D3(BJ) single point of a molecule in the DFT code, with a search for lower electronic states (15 atoms): 26 s on 8 vCPUs (AMD EPYC).", "ωB97M-V single point of a molecule in the DFT code, with a search for lower electronic states (15 atoms): 61 s on 8 vCPUs (AMD EPYC)."]}